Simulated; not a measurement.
{"formula": "V2CSe", "space_group": "P6_3/mmc", "property": "altermagnetism and spin splitting", "method": {"name": "r²SCAN", "program": "dft", "known_error": "Its classing of a given order agreed with a second analysis for all 137 antiferromagnets in our tests, so it is as sure as the calculated order and structure."}, "notes": ["In the calculated order, spins are opposed in all of the V–V pairs at 2.66 Å and in none at 3.19 Å. The real crystal's pattern can be another."], "caution": "The crystal's structure or ground state is in some doubt; see the notes after the results.", "values": {"is_altermagnet": false, "largest_spin_moment_within_a_sphere_μB": 0.49}, "structure": {"cell": {"a": 3.191, "c": 11.131}, "sites": [["V", "4f", "1/3", "2/3", 0.586], ["C", "2a", 0, 0, 0], ["Se", "2c", "1/3", "2/3", 0.25]], "relaxed_in": "r²SCAN", "starting_structure": "a calculated one from the Alexandria database"}, "ground_state": {"method": "r²SCAN", "program": "dft", "energy_above_hull_meV_per_atom": 186, "magnetic_order": "antiferromagnetic", "kind_of_order_is_decided_in_this_method": false}, "notes_on_the_results": {"notes": ["It isn't an altermagnet, since an inversion takes one spin's atoms to the other's, which makes the two spins' bands the same at every k-point. None of the orders that were searched is one.", "The remaining notes are on the crystal's structure and ground state.", "The magnetic order is undecided, since the lowest states are too close to rank with confidence. DFT often gives a metal weak moments that the real one lacks, so this one's may not be real."]}}